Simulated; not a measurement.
{"formula": "Sr6Co3ScO12", "space_group": "P1", "property": "orbital make-up of the electronic states", "method": {"name": "r²SCAN+U (U = 2.3 eV on Co), with Löwdin's projections of the states", "program": "our DFT code", "known_error": "In our tests on eleven compounds of Cr to Ni, VASP's U, which acts on other orbitals than our DFT code's, gave the d states 1 to 9 points more of the valence edge, in one made the lowest empty state another band's, and moved the d states' centre up by up to 0.4 eV and the anion's p down by up to 0.6 in the five where those were compared, while another choice of orbitals often changes a share by 10 to 60% of itself."}, "notes": ["Our DFT code projects the states on free atoms' orbitals, made orthogonal by Löwdin's method, and our own script averages over energy, so counts and shares are approximate.", "A shell's centre is the mean energy of the middle 80% of its filled states, over all its element's atoms, and its marks are the means around their 10% and 90% points. Its count includes its share of the bonds, so a formally empty shell has one too.", "What a shell has below the lowest energy that is counted, as in the 2s bands of N, O and F, is left out, so its count can be short.", "Energies are from the valence-band top, and states are counted down to −12 eV. A shell may have gaps between its marks, so its centre is a mean and needn't be a level. Weight in a distant band can pull a mark far out, and the centre too.", "The U lowers the filled states of the shell that it acts on and raises the empty ones, so these figures depend on its size.", "The shares of the highest filled and the lowest empty state are means over any states that are degenerate with them. Those within 0.3 eV can differ, since a flatter band nearby can outweigh that state.", "The rest of the states lies in shells that aren't named, such as most elements' outer s, or in no orbital, as between the atoms. Most metals' empty p shells aren't projected on, so their neighbours' counts and shares take in part of that weight.", "The empty d shell of Sr is projected on for the shares, and not for the counts.", "The d shells of Sr and Sc are wide enough to take in part of the neighbours' states, so their weight in the filled states can be too high.", "The remaining notes are on the crystal's structure and ground state.", "In our tests on oxides, the gap in r²SCAN with a U missed measured ones by 0.5 eV on average, and was about as often too wide as too narrow.", "r²SCAN+U can choose the wrong magnetic order, or give one to a crystal that really has none.", "With a U, an order of the d orbitals can distort a crystal far more than it really does."], "caution": "The crystal's structure or ground state is in some doubt; see the notes after the results.", "structure": {"cell": {"a": 6.563, "b": 6.576, "c": 6.587, "alpha": 93.36, "beta": 93.43, "gamma": 93.48}, "sites": [["Sr", "1a", 0, 0, 0], ["Sr", "1a", 0.1294, 0.8692, 0.5035], ["Sr", "1a", 0.3663, 0.3647, 0.266], ["Sr", "1a", 0.4982, 0.2353, 0.7648], ["Sr", "1a", 0.6316, 0.7346, 0.6346], ["Sr", "1a", 0.8701, 0.4957, 0.1319], ["Co", "1a", 0.2476, 0.6141, 0.8838], ["Co", "1a", 0.752, 0.1164, 0.3846], ["Co", "1a", 0.9969, 0.3717, 0.6306], ["Sc", "1a", 0.4996, 0.8657, 0.134], ["O", "1a", 0.0316, 0.2066, 0.3488], ["O", "1a", 0.1568, 0.3349, 0.9172], ["O", "1a", 0.2143, 0.7084, 0.1668], ["O", "1a", 0.2752, 0.5183, 0.6035], ["O", "1a", 0.3427, 0.8975, 0.8473], ["O", "1a", 0.4678, 0.0234, 0.4205], ["O", "1a", 0.5319, 0.5798, 0.9759], ["O", "1a", 0.6564, 0.1519, 0.1018], ["O", "1a", 0.7224, 0.3972, 0.4798], ["O", "1a", 0.7849, 0.8328, 0.2919], ["O", "1a", 0.8452, 0.0866, 0.6641], ["O", "1a", 0.9672, 0.6483, 0.7919]], "relaxed_in": "r²SCAN+U (U = 2.3 eV on Co)", "starting_structure": "a guess, made by putting other elements into another crystal's structure, and relaxing or resizing it with learned potentials"}, "values": {"filled_shells": {"Co 3d": {"electrons_per_atom": 7.1, "centre_eV": -2.65, "lower_mark_eV": -5.9, "upper_mark_eV": -0.3}, "Sc 3d": {"electrons_per_atom": 1.3, "centre_eV": -2.47, "lower_mark_eV": -4.0, "upper_mark_eV": -1.0}, "O 2p": {"electrons_per_atom": 5.2, "centre_eV": -2.12, "lower_mark_eV": -4.0, "upper_mark_eV": -0.5}}, "shares_within_0.3_eV_of_the_valence_band_top_percent": {"O 2p": 51, "Co 3d": 44, "Sr 4d": 2, "the rest": 2}, "shares_within_0.3_eV_of_the_conduction_band_bottom_percent": {"Co 3d": 83, "O 2p": 13, "Sr 4d": 2, "the rest": 2}, "shares_of_the_highest_filled_state_percent": {"O 2p": 57, "Co 3d": 39, "Sr 4d": 2, "the rest": 2}, "shares_of_the_lowest_empty_state_percent": {"Co 3d": 83, "O 2p": 14, "Sr 4d": 2, "the rest": 2}}, "ground_state": {"method": "r²SCAN+U", "program": "our DFT code", "energy_above_hull_meV_per_atom": 1, "magnetic_order": "antiferromagnetic", "kind_of_order_is_decided_in_this_method": false}, "notes_on_the_results": {"notes": ["The remaining notes are on the crystal's structure and ground state.", "The crystal's structure is within 0.1 Å of space group R32.", "The crystal's relaxation began in space group R32 with 22 atoms in the primitive cell, and didn't keep that symmetry.", "The electrons with a U may settle in several states, and this is the lowest that a search found in this cell."]}, "run_times": {"this_property": ["Our DFT code, r²SCAN+U single point with density of states, 2 runs (44 atoms, 48 k-points, 405-point k-mesh for the density of states, spin-polarised): 23 to 24 min each on 16 vCPUs (AMD EPYC).", "Of these, the runs added for the analysis of the shells (methods run: r²SCAN+U) used 6.1 vCPU-hours.", "Of these, the runs added for the analysis of the band edges (methods run: r²SCAN+U) used 6.3 vCPU-hours.", "A calculation may also rest on runs that weren't added for it."]}}